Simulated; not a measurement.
{"formula": "YAgAu4Al2", "space_group": "R-3m", "property": "electric field gradients and quadrupole couplings", "method": {"name": "r²SCAN", "program": "dft", "known_error": "In our tests on 74 crystals, 83 quadrupole couplings of various elements lay typically 10% from the measured ones, and within 25% four times in five, though small ones can be far off."}, "notes": ["The gradients are for atoms at rest. Vzz is the tensor's principal value of largest size. A coupling is the size of eQVzz/h, for the isotope's tabulated quadrupole moment Q (Stone, IAEA, INDC(NDS)-0833, 2021). A site's number counts its element's sites in the structure's order. The gradients are calculated with harder PAW data than usual, which can change the gradients at elements other than Au by about a tenth.", "Spin–orbit coupling is left out, which can move the gradients at and beside Au. In our tests it moved some heavy elements' by next to nothing, and Bi's in Bi₂Se₃ by over half."], "caution": "Some of these results are doubtful; see the notes after them.", "values": {"sites": {"Y": {"Vzz_1e21_V_per_m2": null}, "Ag": {"Vzz_1e21_V_per_m2": 0.98, "asymmetry": 0.0}, "Al": {"Vzz_1e21_V_per_m2": 2.38, "asymmetry": 0.0, "isotope": "27Al", "quadrupole_coupling_size_MHz": 8.43, "highest_NQR_line_MHz": 2.53}}}, "structure": {"cell": {"a": 4.385, "c": 27.271}, "sites": [["Y", "3a", 0, 0, 0], ["Ag", "3b", 0, 0, 0.5], ["Au", "6c", 0, 0, 0.1212], ["Au", "6c", 0, 0, 0.3945], ["Al", "6c", 0, 0, 0.2403]], "relaxed_in": "r²SCAN", "starting_structure": "a calculated one from the Alexandria database"}, "ground_state": {"method": "r²SCAN", "program": "dft", "energy_above_hull_meV_per_atom": 95, "magnetic_order": "none"}, "notes_on_the_results": {"notes": ["In 10²¹ V/m², Vzz comes out as under 0.005 in size at Y. That isn't given as a value, since it changes much with the k-points.", "At Au2, a coarser mesh of k-points changes the gradient by 8%.", "By Löwdin's projections, Au1's d orbitals hold 9.67 electrons, and dxy + dx²−y² − (dxz + dyz)/2 − dz² is −0.04, with z along the axis of Vzz; Au2's d orbitals hold 9.62 electrons, and dxy + dx²−y² − (dxz + dyz)/2 − dz² is −0.05, with z along the axis of Vzz. These counts move charge from anions to cations, so they compare only between sites with like neighbours, and to about 0.03 electron. A positive imbalance makes Vzz more positive, but uneven p orbitals, which aren't counted, often outweigh it.", "At Ag and Al, a coarser mesh of k-points may change the gradient by up to a quarter, or by 0.04 × 10²¹ V/m² where it is small."]}, "run_times": {"this_property": ["r²SCAN single point with electric field gradients, 2 runs (8 atoms, 800 eV cutoff): 25 s (1,350 k-points) and 36 s (2,700 k-points) on 16 vCPUs (Intel Xeon).", "r²SCAN single point (8 atoms, 722 k-points): 29 s on 4 vCPUs (Intel Xeon).", "Together these used 18 vCPU-minutes."]}}